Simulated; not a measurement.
{"formula": "LaAgO2", "space_group": "R-3m", "property": "Bader charges", "method": {"name": "r²SCAN, with Bader's analysis of the density", "program": "our DFT code", "known_error": "In our tests on over 100 crystals, our DFT code's and VASP's mean charges of an element differed by 0.01 e in the median, and by about 0.3 e at most, in perchlorates, where our DFT code's match a calculation with all the electrons."}, "notes": ["A Bader charge is not an oxidation state: in a salt it's usually smaller, and in an alloy it also counts how the atoms share the space.", "Our own script averages the atoms' charges, and gives any maximum of the density on a bond between two like atoms of a non-metal or metalloid to those atoms.", "The remaining notes are on the crystal's structure and ground state.", "r²SCAN puts Cu's and Ag's filled d levels too high, so such a compound's gap is typically 0.8 to 1.5 eV too narrow, and can close."], "values": {"mean_charges_e": {"Ag": 0.44, "La": 2.13, "O": -1.29}, "mean_basin_volumes_Å3": {"Ag": 27.8, "La": 19.5, "O": 15.2}}, "structure": {"cell": {"a": 3.82, "c": 18.46}, "sites": [["Ag", "3a", 0, 0, 0], ["La", "3b", 0, 0, 0.5], ["O", "6c", 0, 0, 0.1105]], "relaxed_in": "r²SCAN", "starting_structure": "a calculated one from the Materials Project"}, "ground_state": {"method": "r²SCAN", "program": "our DFT code", "energy_above_hull_meV_per_atom": 23, "magnetic_order": "none"}, "run_times": {"this_property": ["Our DFT code, r²SCAN single point with Bader charges (4 atoms, 500 k-points): 6 s on 4 vCPUs (AMD EPYC)."]}}